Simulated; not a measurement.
{"formula": "Ba2CuTeO6", "space_group": "P-1", "property": "the electronic and static permittivities, Born charges and optical vibrations at Γ", "method": {"name": "the dielectric response, starting from the crystal as relaxed in HSE06", "program": "our DFT code", "run_in": "HSE06", "as_run": ["Our DFT code calculated the response to a field and the vibrations at Γ by perturbation theory in HSE06, for the relaxed crystal, in its magnetic order. The force constants come from a coarser k-mesh than usual, on which soft polar vibrations come out too soft."], "by_quantity": ["birefringence: HSE06, of the electrons alone, at long wavelengths; in size", "refractive index: HSE06, of the electrons alone, at long wavelengths"], "in_general": "Perturbation theory gives the electronic permittivity and, except in most magnets, the Born charges. Where it can't take the ground state's functional, another stands in. Harmonic vibrations give the ions' part. Against measurements, r²SCAN's electronic permittivity was typically 5% off (HSE06's 2%), at worst 31% high or 66% low, and the top frequency 3%. Across 120 crystals, r²SCAN's static permittivity was typically 4% off below 20, and 21% above. Our DFT code gives the electrons' response and force constants. A repeat uses VASP. Our own scripts take slopes where runs give only forces or Berry phases, impose symmetry and sum rules, find the modes, and apply Gonze and Lee's formulas."}, "notes": ["Our DFT code calculated the response to a field and the vibrations at Γ by perturbation theory in HSE06, for the relaxed crystal, in its magnetic order. The force constants come from a coarser k-mesh than usual, on which soft polar vibrations come out too soft."], "structure": {"cell": {"a": 5.712, "b": 5.901, "c": 10.119, "alpha": 73.96, "beta": 88.27, "gamma": 61.17}, "sites": [["Ba", "2i", 0.1291, 0.739, 0.3804], ["Ba", "2i", 0.2915, 0.4383, 0.85], ["Cu", "2i", 0.3971, 0.182, 0.2144], ["Te", "1a", 0, 0, 0], ["Te", "1f", 0.5, 0, 0.5], ["O", "2i", 0.1421, 0.6509, 0.1315], ["O", "2i", 0.1561, 0.1061, 0.1221], ["O", "2i", 0.17, 0.1933, 0.3769], ["O", "2i", 0.334, 0.8657, 0.9168], ["O", "2i", 0.3705, 0.2743, 0.5923], ["O", "2i", 0.3796, 0.7997, 0.6428]], "relaxed_in": "HSE06", "starting_structure": "a calculated one from the Open Quantum Materials Database"}, "values": {"electronic_permittivity": 3.86, "static_permittivity": 16.3, "refractive_index": 1.965, "birefringence": 0.094, "lowest_optical_vibration_at_Γ_in_cm⁻¹": 47, "highest_vibration_at_Γ_without_the_longitudinal_shift_in_cm⁻¹": 744, "highest_vibration_at_Γ_with_the_longitudinal_shift_in_cm⁻¹": 747}, "notes_on_the_results": {"notes": ["Electronic permittivity ε∞, with the ions held: principal values of 3.68, 3.85 and 4.05, with a mean of 3.86. Well below the gap and above the vibrations, the mean gives a refractive index of 1.965, and the birefringence is 0.094.", "Born charges in e, as means over directions, with their range over an element's sites: Ba +2.77 to +2.86, Cu +2.14, Te +4.64 to +5.44, O −2.25 to −2.02.", "Static permittivity, with the ions free and the cell held: principal values of 13.7, 16.2 and 18.8, with a mean of 16.3. Of the 12.4 that the ions add to the mean, 2.09 comes from the vibration at 107 cm⁻¹ (kinetic energy 43% Ba, 26% O and 24% Te), 1.47 from that at 126 cm⁻¹ (54% Ba, 16% Te, 15% Cu and 15% O) and 1.36 from that at 103 cm⁻¹ (69% Ba, 14% O and 12% Te). The lowest vibration that adds 0.1 or more is at 77 cm⁻¹ (59% Ba, 23% Te and 15% O), and adds 0.70. The polar vibrations' mean frequency, weighted by what each adds and taken over inverse squares, is 127 cm⁻¹.", "Optical vibrations at Γ, without the longitudinal shift, run from 47 to 744 cm⁻¹, and number 57. The lowest one's kinetic energy is 47% O and 44% Ba, and the highest one's 99% O. With the field that a long polar wave brings, the highest frequency in any direction is 747 cm⁻¹, and that vibration's kinetic energy is 89% O."]}, "run_times": {"this_calculation": ["Our DFT code, HSE06 DFPT Γ-point phonons with their ground state (40 atoms, 8 k-points, spin-polarised): 7.0 h on 32 vCPUs (AMD EPYC).", "Our DFT code, HSE06 single point (40 atoms, 16 k-points, spin-polarised): 94 s on 16 vCPUs (AMD EPYC).", "Our DFT code, HSE06 DFPT permittivity and Born charges with their ground state (40 atoms, 16 k-points, spin-polarised): 59 min on 32 vCPUs (AMD EPYC).", "Together these used 257 vCPU-hours."]}}